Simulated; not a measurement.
{"formula": "Sc4AsP2", "space_group": "Cmcm", "property": "magnetic ground state among collinear orders", "method": {"name": "r²SCAN", "program": "dft", "known_error": "On metals with no moment on V to Ni or in an f shell in our tests, it told rightly whether a magnet has a net moment or is an antiferromagnet in 4 of 7, gave moments to 7 of 18 that have no magnetic order, and made weak magnets' moments several times too large. Its competing phases and elements may have used any of our builds. Put on one zero, their energies agreed within 0.13 meV per atom in nine of ten, but about one magnetic run in fifty ended in another state."}, "notes": ["The moments are spins alone, and a site's is that within a sphere whose radius is about 0.4 of its atom's shortest bond.", "A label such as Sc1 counts that element's sites, in the structure's order."], "caution": "Some of these results are doubtful; see the notes after them.", "values": {"magnetic_order": "antiferromagnetic", "kind_of_order_is_decided_in_this_method": true, "net_moment_μB_per_formula_unit": 0.0, "site_moments_μB": {"Sc1": [0.05, -0.05], "Sc2": [0.04, -0.04], "Sc3": [0.1, -0.1]}, "list_of_orders": [{"order": "the ground state's order", "energy_meV_per_magnetic_atom": -13.8}, {"order": "parallel spins", "energy_meV_per_magnetic_atom": 0}, {"order": "no moments", "energy_meV_per_magnetic_atom": 3.8}]}, "structure": {"cell": {"a": 3.754, "b": 12.257, "c": 12.266}, "sites": [["Sc", "4a", 0, 0, 0], ["Sc", "4c", 0, 0.4537, 0.25], ["Sc", "8f", 0, 0.2687, 0.6203], ["As", "4c", 0, 0.11, 0.25], ["P", "8f", 0, 0.3658, 0.063]], "relaxed_in": "r²SCAN", "starting_structure": "a calculated one from the Alexandria database"}, "ground_state": {"method": "r²SCAN", "program": "dft", "energy_above_hull_meV_per_atom": 29}, "notes_on_the_results": {"notes": ["By their coarse meshes of k-points, the list's energies can be several meV off.", "Spins are parallel out to 3.18 Å, and opposed in all of the Sc3–Sc3 pairs at 3.53 Å and in none at 3.75 Å. The spins form alternating (100) layers, 1.9 Å apart. Only some starts reach its moments, and DFT often gives such a metal moments that the real one lacks, so this one's may not be real.", "This is the lowest state found from eight collinear starts. The list's distances and energies, per magnetic atom, are from rougher runs with fewer k-points, on the structure relaxed from parallel spins. With the full k-points, and relaxed only where that promised a gain, this state lies 13.4 meV per magnetic atom below parallel spins. Relaxing this order promised next to no gain, so its structure is the one to which the parallel start relaxed. The atoms that count as magnetic here are half of the Sc."]}}